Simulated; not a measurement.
{"formula": "MnAl12", "space_group": "Im-3", "property": "dilute substitutional solute", "of": {"solute": "Cu"}, "method": {"name": "r²SCAN supercell, relaxed in a fixed cell and corrected for its strain", "program": "dft", "known_error": "In pure non-magnetic metals, plain r²SCAN missed 22 measured heats of solution by 0.13 eV on average and up to 0.5, 32 changes of volume by 0.6 Å³ and up to 3.8, with transition metals' the worst, and 18 bindings with a vacancy by 0.07 eV and up to 0.2, and all three heats at saturation were 0.3 to 0.7 eV too high; no compound was checked; no magnet was checked in this functional."}, "notes": ["One atom of Cu took the place of one of Al or Mn in an antiferromagnetic supercell of 52 atoms that repeats every 10.5 Å, and the atoms were relaxed in the fixed cell. Each of two unlike sites was calculated.", "The remaining notes are on the crystal's structure and ground state.", "r²SCAN can give a metal moments that are too large, or that the real one lacks, and can choose the wrong order."], "structure": {"cell": {"a": 7.457}, "sites": [["Mn", "2a", 0, 0, 0], ["Al", "24g", 0, 0.1868, 0.3042]], "relaxed_in": "r²SCAN", "starting_structure": "a calculated one from the Materials Project"}, "values": {"replaces": "Al", "heat_of_solution_from_its_element_eV": 0.17, "chemical_potential_of_the_replaced_atom_for_that_heat_from_its_element_eV": 0.0, "heat_of_solution_at_saturation_eV": 0.8, "change_of_volume_Å3_per_solute_atom": -4.7}, "ground_state": {"method": "r²SCAN", "program": "dft", "energy_above_hull_meV_per_atom": 3, "magnetic_order": "antiferromagnetic"}, "notes_on_the_results": {"notes": ["Its heat of solution on Al is 0.17 eV, counted from fcc Cu (space group Fm-3m). That is for the growth of the host that favours the solute most, with a chemical potential, counted from the element at 0 K, of 0.00 eV for Al, in equilibrium with elemental Al. The heat would be 0.51 eV on Mn, in the growth that favours each. At saturation the heat on Al is 0.80 eV, with chemical potentials, counted from the elements at 0 K, of −0.63 eV for Cu and 0.00 eV for Al, in equilibrium with elemental Al and solid CuAl₂ from the Materials Project. The higher the heat at saturation, the less dissolves.", "With the Cu on Al, relaxing moves the nearest atoms: 1 Mn by 0.07 Å outwards; 10 Al by 0.06 Å inwards on average. The Cu ends 0.09 Å off the site, and as nearest neighbours has 10 Al at 2.64 to 2.92 Å and 1 Mn at 2.74 Å. By the cell's stress and the host's bulk modulus, each atom of Cu would shrink the crystal by 4.7 Å³, or 30% of a mean atom's volume. The Cu has next to no moment.", "On Mn the Cu would change the volume by +2.7 Å³, and has 12 Al at 2.72 Å.", "No site between the atoms was calculated. Each cell was relaxed again after the Cu had been pushed 0.3 Å off its place, so that no symmetry could hold it. That gained no more than 0.02 eV. A lower form may still have been missed. Zero-point motion and the entropy of vibrations are left out."]}, "run_times": {"this_property": ["Choice of a supercell: 2 s on 16 vCPUs (AMD EPYC).", "r²SCAN single point (26 atoms, 432 k-points, spin-polarised): 8 s on 16 vCPUs (AMD EPYC).", "r²SCAN single point, 8 runs (spin-polarised): from 10 s (26 atoms, 432 k-points) to 4.0 min (52 atoms, 6×6×6 k-mesh) on 16 vCPUs (AMD EPYC), summing to 6.3 min.", "r²SCAN relaxation in a fixed cell, 6 runs (52 atoms, 3×3×3 k-mesh, spin-polarised): from 17 s (4 steps) to 72 s (5 steps) on 16 vCPUs (AMD EPYC), summing to 4.2 min.", "Together these used 2.8 vCPU-hours.", "Its runs, timed or not, include those on the perfect crystal, but not any shared ones behind its elements' energies and its competing phases."]}}